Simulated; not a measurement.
{"formula": "CsSCN", "space_group": "Pnma", "property": "the elastic constants, and the bulk, shear and Young's moduli, in a hybrid", "method": {"name": "small strains in a hybrid, starting from the crystal as relaxed in HSEsol", "program": "dft", "run_in": "HSEsol", "as_run": ["The DFT code strained the relaxed crystal in HSEsol. Its stresses are corrected for a coarse k-mesh by runs of r²SCAN."], "in_general": "The crystal is strained slightly along each independent direction, in the hybrid that relaxed it and its own magnetic order. Each cell's atoms are relaxed on a coarse k-mesh, and r²SCAN's change of stress on a fine one corrects for that, except in a magnetic or correlated insulator, or where a strain nearly closes r²SCAN's gap. The moduli are Hill's means at 0 K. The DFT code relaxes the crystal and each strained cell's atoms, and gives the stresses. Our own scripts combine them and fit the constants."}, "notes": ["The DFT code strained the relaxed crystal in HSEsol. Its stresses are corrected for a coarse k-mesh by runs of r²SCAN."], "caution": "Some of these results are doubtful; see the notes after them.", "values": {"bulk_modulus_in_GPa": 13, "shear_modulus_in_GPa": 4, "Young's_modulus_in_GPa": 11}, "structure": {"cell": {"a": 7.971, "b": 6.265, "c": 8.27}, "sites": [["Cs", "4c", 0.1771, 0.25, 0.106], ["C", "4c", 0.1747, 0.25, 0.5599], ["N", "4c", 0.2886, 0.25, 0.4703], ["S", "4c", 0.0196, 0.25, 0.6883]], "relaxed_in": "HSEsol", "starting_structure": "a calculated one from the Materials Project"}, "notes_on_the_results": {"notes": ["Elastic constants in GPa (atoms relaxed under strains of about 1%, x along a and y in the plane of a and b): C₁₁ = 19.5, C₁₂ = 6.5, C₁₃ = 14.5, C₂₂ = 20.6, C₂₃ = 4.4, C₃₃ = 27.8, C₄₄ = 1.1, C₅₅ = 8.5, C₆₆ = 2.6.", "A polycrystal, by Hill's mean: bulk modulus 12.9 GPa, shear modulus 4.1 GPa, Young's modulus 11.1 GPa, Poisson's ratio 0.36. The crystal is so anisotropic that the mean is only a rough guide, since Reuss's and Voigt's bounds put the shear modulus between 2.9 and 5.3 GPa.", "Held at the hybrid's lattice and not its own, and with its atoms relaxed, r²SCAN gives a bulk modulus of 16.5 GPa and a shear modulus of 5.5 GPa."]}, "run_times": {"this_calculation": ["r²SCAN relaxation in a fixed cell for the elastic constants, 7 runs (16 atoms, 48 k-points): from 7 s (4 steps) to 15 s (5 steps) on 16 vCPUs, summing to 74 s.", "HSEsol relaxation in a fixed cell for the elastic constants, 6 runs (16 atoms, 8 k-points): from 86 s (6 steps) to 4.5 min (5 steps) on 16 vCPUs, summing to 16 min.", "r²SCAN single point for the elastic constants, 12 runs (16 atoms): from 7 s (8 k-points) to 17 s (48 k-points) on 4 vCPUs (Intel Xeon), summing to 2.4 min.", "Together these used 4.7 vCPU-hours."]}}